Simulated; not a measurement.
{"formula": "PdPtF5", "space_group": "C2/c", "property": "altermagnetism and spin splitting", "method": {"name": "r²SCAN", "program": "dft", "known_error": "Its classing of a given order agreed with a second analysis for all 137 antiferromagnets in our tests, so it is as sure as the calculated order and structure."}, "notes": ["These values belong to the calculated collinear order, which may well not be the real one, and another order would have others.", "The values leave out spin–orbit coupling.", "The remaining notes are on the crystal's structure and ground state.", "A non-collinear magnetic order, of which none was calculated, may be lower.", "Without a U, r²SCAN can turn an insulating oxide or halide with moments into a metal.", "r²SCAN can give a metal moments that are too large, or that the real one lacks, and can choose the wrong order."], "structure": {"cell": {"a": 7.783, "b": 11.347, "c": 5.342, "beta": 109.68}, "sites": [["Pd", "4c", 0.25, 0.25, 0], ["Pt", "4e", 0, 0.0238, 0.25], ["F", "4e", 0, 0.7034, 0.25], ["F", "8f", 0.1803, 0.1486, 0.3019], ["F", "8f", 0.2052, 0.0871, 0.8084]], "relaxed_in": "r²SCAN", "starting_structure": "a calculated one from the Alexandria database"}, "values": {"is_altermagnet": false, "largest_spin_moment_within_a_sphere_μB": 1.01, "best_other_order_less_best_altermagnet_meV_per_magnetic_atom": -89}, "ground_state": {"method": "r²SCAN", "program": "dft", "energy_above_hull_meV_per_atom": 107, "magnetic_order": "antiferromagnetic"}, "notes_on_the_results": {"notes": ["In the calculated order, spins are parallel out to 5.41 Å, and opposed in all of the Pd–Pd pairs at 6.27 Å and in all at 6.88 Å. The real crystal's pattern can be another.", "It isn't an altermagnet, since a translation takes one spin's atoms to the other's, which makes the two spins' bands the same at every k-point. Of the orders that were searched, the best altermagnet lies 89 meV per Pd higher. That compares the best order of each sort on the structure and k-points of the search's rougher runs, and so leaves out what each gains by relaxing."]}}